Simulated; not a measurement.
{"formula": "CsRb2As", "space_group": "P6_3/mmc", "property": "spin–orbit splittings at the band edges", "method": {"name": "r²SCAN with spin–orbit coupling", "program": "dft", "known_error": "In our tests on 11 semiconductors with no atom heavier than tellurium, r²SCAN's split-off energies were typically 5% under the measured ones (in Carrier and Wei, arXiv:cond-mat/0403409), while its gaps are usually too narrow, and its spin splittings have had only one test against measurement (Sakano et al., arXiv:1205.3005)."}, "notes": ["The bands, and so the gap, were made self-consistent with spin–orbit coupling, with no atom moved.", "The crystal has an inversion, which with time reversal keeps every level twofold, so no band's spins are split."], "caution": "The crystal's structure or ground state is in some doubt; see the notes after the results.", "values": {"r²SCAN_gap_without_the_coupling_eV": 0.11, "r²SCAN_gap_with_the_coupling_eV": 0.1, "valence_top_at": "H", "conduction_bottom_at": "Γ", "valence_spin_splitting_meV": 0, "valence_spin_splitting_coefficient_α_eV_Å": 0, "conduction_spin_splitting_meV": 0, "conduction_spin_splitting_coefficient_α_eV_Å": 0}, "structure": {"cell": {"a": 6.224, "c": 10.494}, "sites": [["Cs", "2b", 0, 0, 0.25], ["Rb", "4f", "1/3", "2/3", 0.5809], ["As", "2c", "1/3", "2/3", 0.25]], "relaxed_in": "r²SCAN+rVV10", "starting_structure": "a calculated one from the Alexandria database"}, "ground_state": {"method": "r²SCAN+rVV10", "program": "dft", "energy_above_hull_meV_per_atom": 40, "magnetic_order": "none"}, "notes_on_the_results": {"notes": ["Without the coupling, neither edge is a threefold level that lies clear of the other bands, so no split-off energy is given.", "The remaining notes are on the crystal's structure and ground state.", "The crystal's relaxation began in space group Cmcm with 8 atoms in the primitive cell, and ended within 0.03 Å of the higher symmetry of space group P6_3/mmc.", "The crystal lies 40 meV per atom above another structure of this formula, one from our own calculations in space group Fm-3m.", "In r²SCAN+rVV10, a gap as narrow as this crystal's is often half the real one, or less."]}, "run_times": {"this_property": ["r²SCAN single point, 2 runs (8 atoms): 12 s (108 k-points) and 14 s (32 k-points) on 4 vCPUs (Intel Xeon).", "r²SCAN single point with band energies (8 atoms, 75 k-points, bands at 76 k-points): 9 s on 16 vCPUs (Intel Xeon).", "r²SCAN single point with band energies (8 atoms, 75 k-points, bands at 35 k-points): 16 s on 4 vCPUs (Intel Xeon).", "r²SCAN+SOC single point with band energies (8 atoms, 48 k-points, with a search for the band edges over many further k-points): 11 s on 16 vCPUs (Intel Xeon).", "Together these used 8.1 vCPU-minutes."]}}